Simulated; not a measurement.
{"formula": "AgCl", "space_group": "Fm-3m", "property": "relaxed structure and ground state", "method": {"name": "PBE", "program": "VASP 6.6.1", "in_general": "The crystal is relaxed with density functional theory in VASP, a plane-wave PAW code, using PBE, a GGA functional, with spin. DFT starts from a learned potential's guess (PET-MAD or PET-OMat) where that lies near the starting structure, and from the starting structure too where the guess goes far. A few collinear magnetic orders are tried wherever a moment survives, and the relaxation keeps the starting symmetry unless such an order lowers it. All this is at 0 K, for perfectly ordered crystals, without zero-point energy, spin–orbit coupling, a Hubbard U or long-range dispersion forces. VASP gives the energies, forces and stresses, and our own optimiser moves the atoms and the cell, with the stress corrected for the finite cutoff."}, "structure": {"cell": {"a": 5.611}, "sites": [["Ag", "4a", 0, 0, 0], ["Cl", "4b", 0.5, 0.5, 0.5]], "relaxed_in": "PBE", "starting_structure": "a measured one from the Crystallography Open Database", "before_relaxation": {"space_group": "Fm-3m", "cell": {"a": 5.546}, "sites": [["Ag", "4a", 0, 0, 0], ["Cl", "4b", 0.5, 0.5, 0.5]]}}, "values": {"volume_Å3_per_atom": 22.08, "density_g_per_cm3": 5.39, "formation_energy_eV_per_atom": -0.443, "band_gap_eV": 0.92, "least_direct_gap_eV": 2.89, "magnetic_order": "none"}, "measured": ["Measured at an unlisted temperature: a = 5.546 Å (Hull and Keen, Physical Review B, 1999; COD 9011666). The relaxed volume is 3.6% larger."], "notes_on_the_results": {"notes": ["Relaxed AgCl: space group Fm-3m, 2 atoms in the primitive cell, 22.08 Å³ per atom, 5.39 g/cm³", "Neighbours: Ag has 6 Cl at 2.81 Å [AgCl₆ octahedron]. Cl has 6 Ag at 2.81 Å. The shortest Ag–Ag distance is 3.97 Å.", "Formation energy: −0.443 eV per atom, from fcc Ag (space group Fm-3m) and Cl₂ molecules.", "Magnetism: no moments. No lower state came from starting with parallel or opposed spins.", "Band gap (PBE): 0.92 eV, indirect, from L to Γ. The least direct gap is 2.89 eV, at a point near k = (0.11, 0.11, 0). Here k is in the reciprocal axes of the conventional cell."]}, "run_times": {"this_calculation": ["VASP, PBE single point, 5 runs: from 6 s (2 atoms, 128 k-points, light settings) to 16 s (4 atoms, 64 k-points, spin-polarised, light settings) on 16 vCPUs (AMD EPYC), summing to 47 s.", "The learned potential PET-OMat, finite-difference Hessian to precondition DFT's relaxation (2 atoms): 8 s on 4 vCPUs (AMD EPYC).", "VASP, PBE relaxation (2 atoms, 5×5×5 k-mesh, 2 steps): 9 s on 16 vCPUs (AMD EPYC).", "VASP, PBE single point with band energies (2 atoms, 432 k-points, bands at 132 k-points): 16 s on 16 vCPUs (AMD EPYC).", "Together these used 20 vCPU-minutes."]}}